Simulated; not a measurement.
{"formula": "Nb2O5", "space_group": "P1", "property": "elastic stiffness", "method": {"name": "r²SCAN, from the stresses under strains of about 1% with the atoms relaxed, at 0 K", "program": "dft", "known_error": "In our tests of r²SCAN on semiconductors and insulators without moments, the bulk modulus was typically 6% from the measured one (167 crystals), and the shear modulus 4%, mostly too high (57)."}, "notes": ["The constants are the independent ones, in Voigt's notation, with x along a and y in the plane of a and b.", "The first three moduli are a polycrystal's, as Hill's means of Reuss's and Voigt's bounds, and they give the sound speeds and the Debye temperature. The hydrostatic bulk modulus is a single crystal's, in the limit of zero pressure. The minimum conductivity is Cahill's estimate of what vibrations alone would carry in the same solid fully disordered, at high temperature, and isn't the crystal's.", "An elastically stable crystal can still have unstable vibrations.", "The remaining notes are on the crystal's structure and ground state.", "The gap in r²SCAN is typically 20 to 30% too narrow, by our tests."], "structure": {"cell": {"a": 3.809, "b": 14.487, "c": 15.202, "alpha": 104.89, "beta": 97.24, "gamma": 97.51}, "sites": [["Nb", "1a", 0, 0, 0], ["Nb", "1a", 0.008, 0.8072, 0.262], ["Nb", "1a", 0.0754, 0.6235, 0.5349], ["Nb", "1a", 0.1689, 0.0757, 0.2613], ["Nb", "1a", 0.2097, 0.8895, 0.5351], ["Nb", "1a", 0.3432, 0.1587, 0.5313], ["Nb", "1a", 0.423, 0.1159, 0.7341], ["Nb", "1a", 0.5553, 0.3851, 0.7303], ["Nb", "1a", 0.6019, 0.1988, 0.0042], ["Nb", "1a", 0.688, 0.651, 0.7304], ["Nb", "1a", 0.7101, 0.4674, 0.0036], ["Nb", "1a", 0.768, 0.2745, 0.2655], ["Nb", "1a", 0.8255, 0.9214, 0.733], ["Nb", "1a", 0.8357, 0.7285, -0.0005], ["Nb", "1a", 0.928, 0.5461, 0.266], ["Nb", "1a", 0.9405, 0.3532, 0.5325], ["O", "1a", 0.0117, 0.481, 0.5476], ["O", "1a", 0.0267, 0.3696, 0.6881], ["O", "1a", 0.0755, 0.1592, 0.9925], ["O", "1a", 0.0913, 0.0523, 0.1314], ["O", "1a", 0.1092, 0.9524, 0.2643], ["O", "1a", 0.1387, 0.871, 0.4155], ["O", "1a", 0.1511, 0.7612, 0.5462], ["O", "1a", 0.1703, 0.6519, 0.6942], ["O", "1a", 0.2131, 0.4517, 0.9858], ["O", "1a", 0.2555, 0.2392, 0.2746], ["O", "1a", 0.2619, 0.1178, 0.4089], ["O", "1a", 0.3082, 0.0476, 0.5731], ["O", "1a", 0.3274, 0.9517, 0.7067], ["O", "1a", 0.3563, 0.7397, 0.9881], ["O", "1a", 0.4061, 0.5345, 0.2771], ["O", "1a", 0.4386, 0.3228, 0.5587], ["O", "1a", 0.4579, 0.227, 0.6925], ["O", "1a", 0.5049, 0.1567, 0.8565], ["O", "1a", 0.5127, 0.0353, 0.9908], ["O", "1a", 0.5456, 0.8228, 0.2799], ["O", "1a", 0.5936, 0.6226, 0.571], ["O", "1a", 0.614, 0.5133, 0.7192], ["O", "1a", 0.6228, 0.4037, 0.85], ["O", "1a", 0.6622, 0.3221, 1.0011], ["O", "1a", 0.677, 0.2222, 0.134], ["O", "1a", 0.6936, 0.1153, 0.273], ["O", "1a", 0.7388, 0.905, 0.5773], ["O", "1a", 0.7534, 0.7935, 0.7177], ["O", "1a", 0.7692, 0.695, 0.8523], ["O", "1a", 0.7851, 0.5934, 0.9846], ["O", "1a", 0.8139, 0.5069, 0.1333], ["O", "1a", 0.8325, 0.3995, 0.2702], ["O", "1a", 0.8555, 0.3051, 0.4093], ["O", "1a", 0.869, 0.1975, 0.5442], ["O", "1a", 0.8972, 0.0771, 0.7213], ["O", "1a", 0.9118, 0.9694, 0.8561], ["O", "1a", 0.9329, 0.8749, 0.9952], ["O", "1a", 0.9397, 0.7677, 0.1322], ["O", "1a", 0.9814, 0.6812, 0.2809], ["O", "1a", 0.9927, 0.5796, 0.4129]], "relaxed_in": "r²SCAN", "starting_structure": "a calculated one from the Materials Project"}, "values": {"bulk_modulus_GPa": 157, "shear_modulus_GPa": 65.9, "young_modulus_GPa": 174, "poisson_ratio": 0.32, "elastically_stable": true, "elastic_constants_GPa": {"C11": 276, "C12": 114, "C13": 90.9, "C22": 316, "C23": 49.8, "C33": 318, "C44": 44.5, "C55": 48.4, "C66": 48.3, "C14": -1.1, "C15": 1.5, "C16": -1.8, "C24": -0.8, "C25": 0.1, "C26": 0.0, "C34": -8.0, "C35": -0.4, "C36": 0.1, "C45": 0.1, "C46": -0.1, "C56": 0.4}, "density_g_per_cm3": 4.46, "hydrostatic_bulk_modulus_GPa": 157, "bulk_modulus_bounds_GPa": [157, 158], "shear_modulus_bounds_GPa": [60.0, 71.9], "universal_anisotropy_index": 1.0, "bulk_over_shear_modulus": 2.39, "young_moduli_along_x_y_z_GPa": [218, 269, 286], "linear_compressibilities_along_x_y_z_per_TPa": [2.03, 2.08, 2.25], "longitudinal_sound_speed_km_per_s": 7.42, "transverse_sound_speed_km_per_s": 3.85, "mean_sound_speed_km_per_s": 4.31, "debye_temperature_K": 530, "minimum_lattice_thermal_conductivity_W_per_m_K": 1.4}, "measured": ["Measured on Nb2O5 (P2/m): Poisson's ratio 0.32 (polycrystal, 295 K, sonic resonance).", "Measured on Nb2O5 (phase not stated): Young's modulus 180 GPa (298 K).", "Measured on Nb2O5 (phase not stated): Young's modulus 171 GPa (ceramic, 298 K, extrapolated to zero porosity).", "Measured on Nb2O5 (phase not stated): density 4.47 g/cm³ (theoretical (fully dense)).", "Measured on Nb2O5 (phase not stated): density 4.5 g/cm³.", "Measured on Nb2O5 (phase not stated): density 4.6 g/cm³ (given as specific gravity).", "Measured on Nb2O5 (P2/m): shear modulus 58.5 GPa (polycrystal, 295 K, sonic resonance)."], "ground_state": {"method": "r²SCAN", "program": "dft", "energy_above_hull_meV_per_atom": 0, "magnetic_order": "none"}, "run_times": {"this_property": ["r²SCAN relaxation in a fixed cell for the elastic constants, 13 runs (56 atoms, 24 k-points): from 33 s (1 step) to 2.1 min (9 steps) on 16 vCPUs (AMD EPYC), summing to 20 min."]}}